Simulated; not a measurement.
{"formula": "Sr6CaY2Cu6Ga3O21", "space_group": "Cc", "property": "relaxed structure and formation energy", "method": {"name": "r²SCAN", "program": "dft", "known_error": "On oxides and halides in our tests, it missed measured formation enthalpies by 0.07 eV per atom and volumes by 1% on average. Its competing phases and elements may have used any of our builds. Put on one zero, their energies agreed within 0.13 meV per atom in nine of ten, but about one magnetic run in fifty ended in another state."}, "notes": ["A learned potential took the relaxation's first steps, and DFT finished it. No distortion of lower symmetry was looked for, except any that an order of spins or orbitals brings, so the crystal may be unstable against one.", "The hull is built from a list of measured and predicted phases of these elements, in the same method. Most of those were relaxed by a learned potential and then loosely by DFT, which in a few left the potential's cell as it was.", "In our tests the cohesive energies of 22 transition metals missed by 0.4 eV per atom on average, and a compound carries its elements' errors in proportion.", "The states at the Fermi level are averaged over about 0.1 eV.", "A label such as Sr1 counts that element's sites, in the structure's order.", "The relaxed crystal is itself among the listed phases, one from the Materials Project.", "Without a U, r²SCAN can turn an insulating oxide or halide with moments into a metal.", "r²SCAN can give a metal moments that are too large, or that the real one lacks, and can choose the wrong order."], "caution": "Some of these results are doubtful; see the notes after them.", "values": {"formation_energy_eV_per_atom": -2.294, "energy_above_hull_meV_per_atom": 3, "cohesive_energy_eV_per_atom": 5.18, "band_gap_eV": 0.0, "states_at_fermi_level_per_eV_per_atom": 0.09, "unenhanced_sommerfeld_coefficient_mJ_per_K2_per_mol_of_atoms": 0.21, "density_g_per_cm3": 5.54, "volume_Å3_per_atom": 12.84, "magnetic_order": "antiferromagnetic", "kind_of_order_is_decided_in_this_method": false, "net_moment_μB_per_formula_unit": 0.0, "dimensions_of_bonding": 3, "is_polar": true, "nearest_neighbours_Å": {"Ga–O": 1.83, "Cu–O": 1.9, "Y–O": 2.35, "Ca–O": 2.42, "Sr–O": 2.45}, "neighbours": {"Sr1, Sr2, Sr3, Sr4, Sr5 and Sr6": "9 O at 2.45 to 3.08 Å", "Ca": "8 O at 2.42 to 2.49 Å [CaO₈ cube]", "Y1 and Y2": "8 O at 2.35 to 2.42 Å [YO₈ cube]", "Cu1, Cu2, Cu3, Cu4, Cu5 and Cu6": "5 O (4 at 1.90 to 1.93 and 1 at 2.38 to 2.43 Å) [CuO₅ square pyramid]", "Ga1, Ga2 and Ga3": "4 O at 1.83 to 1.90 Å [GaO₄, with angles of 102 to 136°]", "O1, O2, O4, O5, O8, O9, O11 and O12": "2 Cu at 1.90 to 1.92 Å (168 to 172° apart), 1 Y at 2.35 to 2.40 Å, 1 Ca at 2.42 to 2.49 Å and 2 Sr at 2.70 to 2.78 Å", "O3, O6, O7 and O10": "2 Cu at 1.92 to 1.93 Å (166 to 168° apart), 2 Y at 2.38 to 2.42 Å and 2 Sr at 2.76 to 2.83 Å", "O13, O14, O15, O19, O20 and O21": "1 Ga at 1.83 to 1.84 Å, 1 Cu at 2.38 to 2.43 Å and 4 Sr at 2.50 to 3.08 Å", "O16, O17 and O18": "2 Ga at 1.89 to 1.90 Å (122° apart) and 2 Sr at 2.45 to 2.46 Å"}, "shortest_distances_of_other_pairs_Å": {"Y–Cu": 3.12, "Ca–Cu": 3.13, "Sr–Cu": 3.19, "Ga–Ga": 3.31, "Cu–Cu": 3.31, "Sr–Ga": 3.32, "Sr–Ca": 3.44, "Sr–Y": 3.48, "Sr–Sr": 3.7, "Ca–Y": 3.79, "Y–Y": 3.84}, "lowest_mixture_of_other_formulas": [{"formula": "SrCuO2", "space_group": "Cmcm", "share_of_atoms": 0.333, "formation_energy_eV_per_atom": -1.941, "structure_is_from": "the Materials Project"}, {"formula": "Sr3Ga4O9", "space_group": "P-1", "share_of_atoms": 0.308, "formation_energy_eV_per_atom": -2.548, "structure_is_from": "the Materials Project"}, {"formula": "YCu2O4", "space_group": "C2/c", "share_of_atoms": 0.179, "formation_energy_eV_per_atom": -1.91, "structure_is_from": "the Materials Project"}, {"formula": "Ca2CuO3", "space_group": "Immm", "share_of_atoms": 0.077, "formation_energy_eV_per_atom": -2.418, "structure_is_from": "the Materials Project"}, {"formula": "Y2O3", "space_group": "Ia-3", "share_of_atoms": 0.064, "formation_energy_eV_per_atom": -3.871, "structure_is_from": "the Materials Project"}, {"formula": "Sr2CuO3", "space_group": "Immm", "share_of_atoms": 0.038, "formation_energy_eV_per_atom": -2.317, "structure_is_from": "the Materials Project"}], "energy_above_that_mixture_meV_per_atom": 3}, "structure": {"cell": {"a": 23.617, "b": 5.434, "c": 16.019, "beta": 103.06}, "sites": [["Sr", "4a", 0, 0.2354, 0], ["Sr", "4a", 0.0002, 0.2354, 0.6676], ["Sr", "4a", 0.0018, 0.2379, 0.3343], ["Sr", "4a", 0.301, 0.2622, 0.4342], ["Sr", "4a", 0.3023, 0.2643, 0.1009], ["Sr", "4a", 0.3027, 0.2649, 0.7682], ["Ca", "4a", 0.1514, 0.2499, 0.3836], ["Y", "4a", 0.1513, 0.2499, 0.0489], ["Y", "4a", 0.1514, 0.2501, 0.7182], ["Cu", "4a", 0.0791, 0.2507, 0.1933], ["Cu", "4a", 0.079, 0.2511, 0.5254], ["Cu", "4a", 0.0795, 0.2497, 0.8595], ["Cu", "4a", 0.2233, 0.2503, 0.9074], ["Cu", "4a", 0.2236, 0.249, 0.2415], ["Cu", "4a", 0.2236, 0.2491, 0.5736], ["Ga", "4a", 0.401, 0.18, 0.3149], ["Ga", "4a", 0.4015, 0.1798, 0.9816], ["Ga", "4a", 0.4015, 0.1796, 0.6486], ["O", "4a", 0.0848, 0.493, 0.946], ["O", "4a", 0.0847, 0.4921, 0.776], ["O", "4a", 0.088, 0.4991, 0.1121], ["O", "4a", 0.0878, 0.0035, 0.7781], ["O", "4a", 0.0877, 0.0068, 0.9474], ["O", "4a", 0.0895, 0.0018, 0.6134], ["O", "4a", 0.213, 0.4984, 0.6545], ["O", "4a", 0.215, 0.4932, 0.9899], ["O", "4a", 0.2149, 0.4967, 0.8205], ["O", "4a", 0.2146, -0.0005, 0.6543], ["O", "4a", 0.218, 0.0082, 0.8204], ["O", "4a", 0.218, 0.0068, 0.9904], ["O", "4a", 0.3268, 0.2865, 0.2681], ["O", "4a", 0.3272, 0.288, 0.6032], ["O", "4a", 0.3281, 0.293, 0.9356], ["O", "4a", 0.4013, 0.1355, 0.099], ["O", "4a", 0.4007, 0.1359, 0.4322], ["O", "4a", 0.4021, 0.1358, 0.7661], ["O", "4a", 0.4759, 0.2863, 0.9857], ["O", "4a", 0.4754, 0.2884, 0.651], ["O", "4a", 0.4746, 0.2929, 0.3182]], "relaxed_in": "r²SCAN", "before_relaxation": {"source": "a calculated one from the Materials Project", "space_group": "Cc", "cell": {"a": 23.771, "b": 5.515, "c": 16.175, "beta": 103.14}, "sites": [["Sr", "4a", 0, 0.235, 0], ["Sr", "4a", 0.0001, 0.235, 0.6671], ["Sr", "4a", 0.0013, 0.2352, 0.3338], ["Sr", "4a", 0.3017, 0.2647, 0.4339], ["Sr", "4a", 0.3028, 0.265, 0.101], ["Sr", "4a", 0.3029, 0.265, 0.768], ["Ca", "4a", 0.1514, 0.2501, 0.3832], ["Y", "4a", 0.1515, 0.2501, 0.049], ["Y", "4a", 0.1515, 0.2501, 0.7175], ["Cu", "4a", 0.0785, 0.2505, 0.1927], ["Cu", "4a", 0.0785, 0.2505, 0.525], ["Cu", "4a", 0.0786, 0.2507, 0.8589], ["Cu", "4a", 0.2245, 0.2494, 0.9075], ["Cu", "4a", 0.2243, 0.2495, 0.2413], ["Cu", "4a", 0.2243, 0.2496, 0.5736], ["Ga", "4a", 0.4014, 0.1808, 0.3142], ["Ga", "4a", 0.4014, 0.1807, 0.9807], ["Ga", "4a", 0.4015, 0.181, 0.6476], ["O", "4a", 0.0843, 0.4941, 0.9463], ["O", "4a", 0.0843, 0.4949, 0.7752], ["O", "4a", 0.0871, 0.4999, 0.1118], ["O", "4a", 0.0882, 0.0031, 0.7772], ["O", "4a", 0.0881, 0.0052, 0.9473], ["O", "4a", 0.0904, 0.0007, 0.6131], ["O", "4a", 0.2123, 0.4989, 0.6536], ["O", "4a", 0.2148, 0.4946, 0.9896], ["O", "4a", 0.2147, 0.4963, 0.8195], ["O", "4a", 0.2157, 0.0004, 0.6545], ["O", "4a", 0.2185, 0.0059, 0.8201], ["O", "4a", 0.2186, 0.006, 0.9912], ["O", "4a", 0.3276, 0.2942, 0.2683], ["O", "4a", 0.3277, 0.2945, 0.602], ["O", "4a", 0.3279, 0.2958, 0.9352], ["O", "4a", 0.4015, 0.1329, 0.098], ["O", "4a", 0.401, 0.1338, 0.4313], ["O", "4a", 0.402, 0.1337, 0.765], ["O", "4a", 0.4753, 0.2942, 0.9844], ["O", "4a", 0.4753, 0.2946, 0.6509], ["O", "4a", 0.475, 0.296, 0.3176]]}}, "notes_on_the_results": {"notes": ["Through their 9 O, Sr1, Sr2, Sr5 and Sr6 each share faces with 4 Sr, 1 Y and 4 Cu, edges with 2 Ga, and corners with 5 Sr, 2 Ca, 2 Y and 2 Ga. Through their 9 O, Sr3 and Sr4 each share faces with 4 Sr, 1 Ca and 4 Cu, edges with 2 Ga, and corners with 5 Sr, 4 Y and 2 Ga. Through its 8 O, Ca shares faces with 2 Sr, edges with 4 Y and 8 Cu, and corners with 8 Sr. Through its 8 O, each Y shares faces with 2 Sr, edges with 2 Ca, 2 Y and 8 Cu, and corners with 8 Sr. Through their 5 O, Cu1, Cu2, Cu5 and Cu6 each share faces with 4 Sr, edges with 1 Ca and 3 Y, and corners with 4 Cu (Cu–O–Cu 166 to 172°) and 1 Ga. Through their 5 O, Cu3 and Cu4 each share faces with 4 Sr, edges with 2 Ca and 2 Y, and corners with 4 Cu (Cu–O–Cu 168 to 172°) and 1 Ga. Through its 4 O, each Ga shares edges with 4 Sr, and corners with 4 Sr, 2 Cu and 2 Ga (Ga–O–Ga 122°).", "The formation energy is relative to fcc Sr (ferromagnetic in r²SCAN, unlike the real metal; the moments lower that metal by about 8 meV per Sr atom), fcc Ca, hcp Y (ferromagnetic in r²SCAN, unlike the real metal; the moments lower that metal by about 40 meV per Y atom), fcc Cu, α-Ga and O₂ molecules.", "Another structure of this formula, one from the Materials Project in space group Ima2, is level with the crystal, and has nearly the same volume.", "The magnetic order is undecided, since the lowest states are too close to rank with confidence."]}, "run_times": {"relaxation_and_ground_state": ["The learned potential PET-MAD, first guess at the structure, which DFT may not use (78 atoms): 15 s on 4 vCPUs (Intel Xeon).", "r²SCAN single point, 63 runs: from 20 s (78 atoms, 24 k-points, light settings) to 25 min (78 atoms, 108 k-points, spin-polarised) on 16 vCPUs, summing to 3.9 h.", "r²SCAN relaxation, 6 runs (78 atoms, 60 k-points, spin-polarised): from 3.7 min (6 steps) to 15 min (5 steps) on 16 vCPUs, summing to 57 min.", "r²SCAN single point with band energies (78 atoms, 108 k-points, bands at 152 k-points, spin-polarised): 15 min on 16 vCPUs (Intel Xeon).", "Together these used 82 vCPU-hours."]}}